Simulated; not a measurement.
{"formula": "ZnCoGeO4", "space_group": "P4_122", "property": "refractive index and optical absorption", "method": {"name": "r²SCAN+U by independent particles, moved to HSE06's gap, without excitons, local fields, phonons or spin–orbit coupling", "program": "dft", "known_error": "We have no test on magnets, and in our tests on 54 other crystals with direct gaps over 1.2 eV, it missed the refractive index measured below the gap by 3% on average."}, "notes": ["In a magnet one shift for all transitions is crude, and those within an ion's own shell, which colour many such crystals, are missing.", "The onsets share the error of HSE06's gap. In our tests on 44 magnetic insulators of 3d metals, HSE06 missed the measured gap, mostly an edge of absorption, by 0.7 eV on average, and was usually too wide.", "The remaining notes are on the crystal's structure and ground state.", "In our tests on oxides, the gap in r²SCAN with a U missed measured ones by 0.5 eV on average, and was about as often too wide as too narrow.", "r²SCAN+U can choose the wrong magnetic order, or give one to a crystal that really has none."], "caution": "Some of these results are doubtful; see the notes after them.", "structure": {"cell": {"a": 5.956, "c": 8.266}, "sites": [["Zn", "4a", 0, 0.2438, 0], ["Co", "4c", 0.2507, 0.2507, 0.375], ["Ge", "4b", 0.5, 0.2487, 0], ["O", "8d", 0.0348, 0.2712, 0.7468], ["O", "8d", 0.2711, 0.4812, 0.9803]], "relaxed_in": "r²SCAN+U (U = 2.3 eV on Co)", "starting_structure": "a calculated one from the Open Quantum Materials Database"}, "values": {"refractive_index_at_long_wavelengths": 1.93, "electronic_permittivity": 3.73, "refractive_index_at_589_nm": 1.97, "birefringence_at_long_wavelengths": 0.001, "birefringence_at_589_nm": 0.001, "abbe_number": 36, "onset_of_direct_absorption_at_1_per_μm_eV": 4.29, "onset_above_band_gap_eV": 0.85, "onset_of_direct_absorption_at_10_per_μm_eV": 4.94, "direct_absorption_at_589_nm_per_μm": 0, "efficiency_of_an_ideal_solar_cell_0.5_μm_thick_by_direct_absorption_percent": 0.0}, "ground_state": {"method": "r²SCAN+U", "program": "dft", "energy_above_hull_meV_per_atom": 30, "magnetic_order": "antiferromagnetic"}, "notes_on_the_results": {"notes": ["Every transition is moved up by 1.01 eV, which makes the least direct gap 3.46 eV, as in HSE06. That is also its band gap, to within 0.02 eV.", "The transition across r²SCAN+U's least direct gap is weak: its Kane energy 2|p|²/m is 0.01 eV, as a mean over polarisations (0.02 across c and 0.00 along c). That is summed over the 2 transitions within about 0.03 eV of the lowest. The first transition at that point whose mean Kane energy is 1 eV or more lies 1.23 eV higher.", "Direct absorption that is under 1 per μm, but can still matter in a thick piece, begins at the least direct gap of 3.46 eV.", "Some polarisation reaches 1 per μm at 4.12 eV, and at 4.46 eV all of them do, a spread of 0.34 eV. By axis, it is first reached at 4.32 eV across c and 4.25 eV along c.", "The order of its spins splits polarisations that the given structure makes alike, so the spread of the onsets is unsure, and the birefringence may owe something to that order.", "The remaining notes are on the crystal's structure and ground state.", "The crystal lies 30 meV per atom above another structure of this formula, one from OQMD in space group P4_122 too but with its atoms arranged differently."]}, "run_times": {"this_property": ["HSE06 single point with band energies (56 atoms, 12 k-points, bands at 7 k-points, spin-polarised): 3.4 min on 32 vCPUs (Intel Xeon).", "r²SCAN+U single point with independent-particle optics (56 atoms, 96 k-points, 447 bands, k·p interpolation between the k-points, spin-polarised): 12 min on 16 vCPUs (Intel Xeon).", "r²SCAN+U single point with independent-particle optics (56 atoms, 96 k-points, 1 k-point for the optics, 114 empty bands, spin-polarised): 8.5 min on 16 vCPUs (Intel Xeon).", "Together these used 7.2 vCPU-hours."]}}